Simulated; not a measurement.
{"formula": "Cs3Li2UBr9", "space_group": "P-3m1", "property": "refractive index and optical absorption", "method": {"name": "r²SCAN+U by independent particles, moved to HSE06's gap, without excitons, local fields, phonons or spin–orbit coupling", "program": "dft", "known_error": "We have no test on magnets, and in our tests on 54 other crystals with direct gaps over 1.2 eV, it missed the refractive index measured below the gap by 3% on average."}, "notes": ["In a magnet one shift for all transitions is crude, and those within an ion's own shell, which colour many such crystals, are missing. With uranium, spin–orbit coupling could lower the edge by anything from almost nothing to about 1.2 eV, and no value from this spectrum is corrected for that. If p, d or f levels of uranium form a band edge, spin–orbit coupling mixes them, which can brighten a weak or forbidden transition, though not one that parity forbids, and can shrink the spread between polarisations. r²SCAN+U misplaces the f levels of uranium, so the transitions from or to them are unreliable.", "Spin–orbit coupling, which is left out, splits a partly filled f shell, and may change the gap and this spectrum markedly.", "The onsets share the error of HSE06's gap. We have no test on such magnets, and in our tests on four magnetic dioxides of actinides HSE06 missed the measured gap by 0.3 eV on average.", "The remaining notes are on the crystal's structure and ground state.", "The ground state's moments on uranium are the spins alone, without the orbital moments that spin–orbit coupling brings. The real moments on uranium, and their order, may be quite different, or they may vanish.", "In our tests on UO₂, CeO₂ and CeF₃, the gap in r²SCAN+U was about 1 to 3 eV too narrow (against the measured gaps in Chen and Kaltsoyannis, J. Phys. Chem. C 126, 11426, 2022; Lukens et al., Chemical Science, 2023; and Itoh et al., Journal of Luminescence, 2009).", "With spin–orbit coupling a gap in r²SCAN+U is usually too narrow, so it needn't be nearer the real one than the gap without.", "r²SCAN+U can choose the wrong magnetic order, or give one to a crystal that really has none."], "caution": "Some of these results are doubtful; see the notes after them.", "values": {"refractive_index_at_long_wavelengths": 1.75, "electronic_permittivity": 3.05, "refractive_index_at_589_nm": 1.78, "birefringence_at_long_wavelengths": 0.002, "birefringence_at_589_nm": 0.003, "abbe_number": 28, "onset_of_direct_absorption_at_1_per_μm_eV": 3.73, "onset_above_band_gap_eV": 0.8, "onset_of_direct_absorption_at_10_per_μm_eV": 5.01, "direct_absorption_at_589_nm_per_μm": 0, "efficiency_of_an_ideal_solar_cell_0.5_μm_thick_by_direct_absorption_percent": 1.1}, "structure": {"cell": {"a": 7.866, "c": 9.86}, "sites": [["Cs", "1a", 0, 0, 0], ["Cs", "2d", "1/3", "2/3", 0.3034], ["Li", "2d", "1/3", "2/3", 0.8981], ["U", "1b", 0, 0, 0.5], ["Br", "3e", 0.5, 0, 0], ["Br", "6i", 0.1666, 0.8334, 0.6635]], "relaxed_in": "r²SCAN+U (U = 1 eV on uranium)", "starting_structure": "a calculated one from the Alexandria database"}, "ground_state": {"method": "r²SCAN+U", "program": "dft", "energy_above_hull_meV_per_atom": 16, "magnetic_order": "ferromagnetic", "kind_of_order_is_decided_in_this_method": false}, "notes_on_the_results": {"notes": ["Every transition is moved up by 1.30 eV, which makes the least direct gap 3.10 eV, as in HSE06. The band gap in HSE06 is 2.94 eV, and without phonons nothing is absorbed between the two.", "The transition across r²SCAN+U's least direct gap, at L, is forbidden or nearly so: its Kane energy 2|p|²/m is under 0.01 eV. No transition at that point up to 3.0 eV higher has a mean Kane energy of 1 eV.", "Direct absorption that is under 1 per μm, but can still matter in a thick piece, begins at the least direct gap of 3.10 eV.", "Some polarisation reaches 1 per μm at 3.20 eV, but from 3.21 to 3.72 eV none does, and only at 3.74 eV do they all. By axis, it is first reached at 3.20 eV across c and 3.72 eV along c. In between, the strongest absorption falls back to 0.18 per μm, at 3.46 eV.", "Up to 10 eV, the mean ε₂, smoothed by 0.1 eV, has peaks of 1.3 at 5.5 eV, 2.7 at 7.2 eV and 4.3 at 9.2 eV.", "Sunlight (AM1.5G) offers 2.2 mA/cm² above the band gap of 2.94 eV, of which a film 500 nm thick on a mirror, with no reflection at its front, absorbs 0.5 by direct transitions. With only the radiative loss of a perfect absorber with that gap, a film's efficiency would be 1.1%.", "A weaker band lies below the main absorption, and the onset at 1 per μm may be either's.", "The remaining notes are on the crystal's structure and ground state.", "The magnetic order is undecided, since the lowest states are too close to rank with confidence. The spins lie 7.9 Å or more apart and hardly couple, so they would be paramagnetic at all but the lowest temperatures.", "The gap depends on the order: in r²SCAN+U and on the same k-points, another state, with opposed spins and no net moment, has a gap that is 0.09 eV wider."]}, "run_times": {"this_property": ["HSE06 single point with band energies (15 atoms, 18 k-points, bands at 3 k-points, spin-polarised): 4.7 min on 16 vCPUs (Intel Xeon).", "HSE06 single point with band energies (15 atoms, 18 k-points, bands at 3 k-points, spin-polarised): 3.3 min on 32 vCPUs (Intel Xeon).", "PBEsol+U single point, 2 runs (15 atoms, 9 k-points, spin-polarised): 10 s each on 4 vCPUs (Intel Xeon).", "PBEsol+U search for the lowest filling of the orbitals (15 atoms, 9 k-points, spin-polarised, light settings): 26 s on 4 vCPUs (Intel Xeon).", "r²SCAN+U single point with independent-particle optics, 2 runs (15 atoms, 144 k-points, spin-polarised): 37 s (1 k-point for the optics, 43 empty bands) and 10 min (102 empty bands, k·p interpolation between the k-points) on 16 vCPUs (Intel Xeon).", "Together these used 6.0 vCPU-hours."]}}